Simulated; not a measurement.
{"series": "exchange with a surface group, as the crystal changes (reaction: PH₃(g) + Cl* → PH₂* + HCl(g); face: (110); cover of the other sites: none; other atom's group: H)", "what_changes": "the crystal", "about": "These values are gathered from the members' own records, and the series may have further members that aren't given here. A pair of members is compared in the methods that have both. The methods disagree on it if two put it in opposite orders, each by more than any stated margin, and it's otherwise too close to tell if one is within that margin. Signs are counted likewise. A percentage is null where the mean size is within the margin. Agreement between methods doesn't show that they're right.", "quantities": [{"quantity": "the largest rise on the whole way from the reactants to the products, any desorption included, in eV", "methods_and_checks": ["Plane-wave PAW DFT on slabs in VASP 6.6.1, with no zero-point terms. A learned potential proposed the structures, r²SCAN+rVV10 converged them, and any other method is a single point on those. This sort of step hasn't been checked against measurements. Where 17 of our saddles' energies from the gas were set against experiments, mostly for small molecules on silicon and metals, r²SCAN+rVV10 was off by 0.38 eV on average (70% of their mean size), and too low in 16. On the same structures the error was 0.30 eV (55%) in rev-vdW-DF2, 0.28 eV (51%) in RPBE. These checks, and any counts of repeated searches, are from calculations in our DFT code, another code. On our DFT code's structures for 81 cases, VASP's barriers and energies differed from that code's by a mean 0.016 eV in r²SCAN+rVV10 (1.4% of their mean size), by 0.009 eV or less in HSE06-D3(BJ) and RPBE (under 1%), and by 0.031 eV in rev-vdW-DF2 (3%). In the 38 quickest of 64 cases that were repeated whole, r²SCAN+rVV10's values differed by a median 0.013 eV (1%). But three of those searches ended with another path or site, and had values up to fourfold, or 1.5 eV, apart. RPBE has no dispersion term, so can put a state that dispersion binds, as it does a large adsorbed molecule, far too high. The methods' agreement is therefore also counted without it."], "members": [{"member": "AlAs, at a surface Al atom", "note": "No saddle was found. Its own record lists a doubt. The fragment ends on a neighbouring Al atom, and the group's own site is bare, so the reaction energy includes any difference between those sites.", "r²SCAN+rVV10": 2.4, "HSE06-D3(BJ)": 2.4, "rev-vdW-DF2": 2.18, "RPBE": 1.68}, {"member": "GaP, at a surface Ga atom", "note": "Its own record lists a doubt. It counts from the gas bound at another site. In its lowest product the fragment is on a neighbouring Ga atom, and the group's own site is bare, so the reaction energy includes any difference between those sites.", "r²SCAN+rVV10": 2.15, "HSE06-D3(BJ)": 2.19, "rev-vdW-DF2": 1.93, "RPBE": 1.43}], "agreement": {"margin": 0.03, "all methods but RPBE": {"on_each_member's_sign": {"agree": 2, "disagree": 0}, "on_each_pair's_order": {"agree": 1, "disagree": 0}}, "all methods": {"on_each_member's_sign": {"agree": 2, "disagree": 0}, "on_each_pair's_order": {"agree": 1, "disagree": 0}}, "HSE06-D3(BJ) against r²SCAN+rVV10": {"on_each_member's_sign": {"agree": 2, "disagree": 0}, "on_each_pair's_order": {"agree": 1, "disagree": 0}, "mean_difference": 0.02, "mean_absolute_difference_as_percent_of_the_mean_size": 0.9, "mean_absolute_difference_in_changes_between_members_as_percent_of_their_mean_size": 16.0}, "rev-vdW-DF2 against r²SCAN+rVV10": {"on_each_member's_sign": {"agree": 2, "disagree": 0}, "on_each_pair's_order": {"agree": 1, "disagree": 0}, "mean_difference": -0.22, "mean_absolute_difference_as_percent_of_the_mean_size": 9.7, "mean_absolute_difference_in_changes_between_members_as_percent_of_their_mean_size": 0.0}, "RPBE against r²SCAN+rVV10": {"on_each_member's_sign": {"agree": 2, "disagree": 0}, "on_each_pair's_order": {"agree": 1, "disagree": 0}, "mean_difference": -0.72, "mean_absolute_difference_as_percent_of_the_mean_size": 31.6, "mean_absolute_difference_in_changes_between_members_as_percent_of_their_mean_size": 0.0}}}, {"quantity": "the adsorption energy, in eV", "methods_and_checks": ["Plane-wave PAW DFT on slabs in VASP 6.6.1, with no zero-point terms. A learned potential proposed the structures, r²SCAN+rVV10 converged them, and any other method is a single point on those. This sort of step hasn't been checked against measurements. Where 17 of our saddles' energies from the gas were set against experiments, mostly for small molecules on silicon and metals, r²SCAN+rVV10 was off by 0.38 eV on average (70% of their mean size), and too low in 16. On the same structures the error was 0.30 eV (55%) in rev-vdW-DF2, 0.28 eV (51%) in RPBE. These checks, and any counts of repeated searches, are from calculations in our DFT code, another code. On our DFT code's structures for 81 cases, VASP's barriers and energies differed from that code's by a mean 0.016 eV in r²SCAN+rVV10 (1.4% of their mean size), by 0.009 eV or less in HSE06-D3(BJ) and RPBE (under 1%), and by 0.031 eV in rev-vdW-DF2 (3%). In the 38 quickest of 64 cases that were repeated whole, r²SCAN+rVV10's values differed by a median 0.013 eV (1%). But three of those searches ended with another path or site, and had values up to fourfold, or 1.5 eV, apart. RPBE has no dispersion term, so can put a state that dispersion binds, as it does a large adsorbed molecule, far too high. The methods' agreement is therefore also counted without it."], "members": [{"member": "AlAs, at a surface Al atom", "note": "Its own record lists a doubt. The fragment ends on a neighbouring Al atom, and the group's own site is bare, so the reaction energy includes any difference between those sites.", "r²SCAN+rVV10": -1.25, "HSE06-D3(BJ)": -1.39, "rev-vdW-DF2": -1.1, "RPBE": -0.58}, {"member": "GaP, at a surface Ga atom", "note": "Its own record lists a doubt. In its lowest product the fragment is on a neighbouring Ga atom, and the group's own site is bare, so the reaction energy includes any difference between those sites.", "r²SCAN+rVV10": -1.16, "HSE06-D3(BJ)": -1.29, "rev-vdW-DF2": -1.01, "RPBE": -0.42}], "agreement": {"margin": 0.03, "all methods but RPBE": {"on_each_member's_sign": {"agree": 2, "disagree": 0}, "on_each_pair's_order": {"agree": 1, "disagree": 0}}, "all methods": {"on_each_member's_sign": {"agree": 2, "disagree": 0}, "on_each_pair's_order": {"agree": 1, "disagree": 0}}, "HSE06-D3(BJ) against r²SCAN+rVV10": {"on_each_member's_sign": {"agree": 2, "disagree": 0}, "on_each_pair's_order": {"agree": 1, "disagree": 0}, "mean_difference": -0.135, "mean_absolute_difference_as_percent_of_the_mean_size": 11.2, "mean_absolute_difference_in_changes_between_members_as_percent_of_their_mean_size": 11.1}, "rev-vdW-DF2 against r²SCAN+rVV10": {"on_each_member's_sign": {"agree": 2, "disagree": 0}, "on_each_pair's_order": {"agree": 1, "disagree": 0}, "mean_difference": 0.15, "mean_absolute_difference_as_percent_of_the_mean_size": 12.4, "mean_absolute_difference_in_changes_between_members_as_percent_of_their_mean_size": 0.0}, "RPBE against r²SCAN+rVV10": {"on_each_member's_sign": {"agree": 2, "disagree": 0}, "on_each_pair's_order": {"agree": 1, "disagree": 0}, "mean_difference": 0.705, "mean_absolute_difference_as_percent_of_the_mean_size": 58.5, "mean_absolute_difference_in_changes_between_members_as_percent_of_their_mean_size": 77.8}}}, {"quantity": "the reaction energy, in eV", "methods_and_checks": ["Plane-wave PAW DFT on slabs in VASP 6.6.1, with no zero-point terms. A learned potential proposed the structures, r²SCAN+rVV10 converged them, and any other method is a single point on those. This sort of step hasn't been checked against measurements. Where 17 of our saddles' energies from the gas were set against experiments, mostly for small molecules on silicon and metals, r²SCAN+rVV10 was off by 0.38 eV on average (70% of their mean size), and too low in 16. On the same structures the error was 0.30 eV (55%) in rev-vdW-DF2, 0.28 eV (51%) in RPBE. These checks, and any counts of repeated searches, are from calculations in our DFT code, another code. On our DFT code's structures for 81 cases, VASP's barriers and energies differed from that code's by a mean 0.016 eV in r²SCAN+rVV10 (1.4% of their mean size), by 0.009 eV or less in HSE06-D3(BJ) and RPBE (under 1%), and by 0.031 eV in rev-vdW-DF2 (3%). In the 38 quickest of 64 cases that were repeated whole, r²SCAN+rVV10's values differed by a median 0.013 eV (1%). But three of those searches ended with another path or site, and had values up to fourfold, or 1.5 eV, apart. RPBE has no dispersion term, so can put a state that dispersion binds, as it does a large adsorbed molecule, far too high. The methods' agreement is therefore also counted without it."], "members": [{"member": "AlAs, at a surface Al atom", "note": "Its own record lists a doubt. The fragment ends on a neighbouring Al atom, and the group's own site is bare, so the reaction energy includes any difference between those sites.", "r²SCAN+rVV10": 1.16, "HSE06-D3(BJ)": 1.01, "rev-vdW-DF2": 1.08, "RPBE": 1.1}, {"member": "GaP, at a surface Ga atom", "note": "Its own record lists a doubt. In its lowest product the fragment is on a neighbouring Ga atom, and the group's own site is bare, so the reaction energy includes any difference between those sites.", "r²SCAN+rVV10": 0.71, "HSE06-D3(BJ)": 0.61, "rev-vdW-DF2": 0.66, "RPBE": 0.7}], "agreement": {"margin": 0.03, "all methods but RPBE": {"on_each_member's_sign": {"agree": 2, "disagree": 0}, "on_each_pair's_order": {"agree": 1, "disagree": 0}}, "all methods": {"on_each_member's_sign": {"agree": 2, "disagree": 0}, "on_each_pair's_order": {"agree": 1, "disagree": 0}}, "HSE06-D3(BJ) against r²SCAN+rVV10": {"on_each_member's_sign": {"agree": 2, "disagree": 0}, "on_each_pair's_order": {"agree": 1, "disagree": 0}, "mean_difference": -0.125, "mean_absolute_difference_as_percent_of_the_mean_size": 13.4, "mean_absolute_difference_in_changes_between_members_as_percent_of_their_mean_size": 11.1}, "rev-vdW-DF2 against r²SCAN+rVV10": {"on_each_member's_sign": {"agree": 2, "disagree": 0}, "on_each_pair's_order": {"agree": 1, "disagree": 0}, "mean_difference": -0.065, "mean_absolute_difference_as_percent_of_the_mean_size": 7.0, "mean_absolute_difference_in_changes_between_members_as_percent_of_their_mean_size": 6.7}, "RPBE against r²SCAN+rVV10": {"on_each_member's_sign": {"agree": 2, "disagree": 0}, "on_each_pair's_order": {"agree": 1, "disagree": 0}, "mean_difference": -0.035, "mean_absolute_difference_as_percent_of_the_mean_size": 3.7, "mean_absolute_difference_in_changes_between_members_as_percent_of_their_mean_size": 11.1}}}]}